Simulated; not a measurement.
{"formula": "CuHg2InS4", "space_group": "Pmn2_1", "property": "vacancy", "of": {"defect": "In vacancy", "charge": 0}, "method": {"name": "r²SCAN supercell, relaxed in a fixed cell", "program": "dft", "known_error": "In 25 pure metals the vacancy's energy was 0.3 eV from the measured one on average and up to 1.1 eV off; no alloy or metallic compound was checked, and of magnetic compounds only two oxides, whose O vacancies were 0.3 and 0.9 eV too high."}, "notes": ["The values leave out spin–orbit coupling.", "The remaining notes are on the crystal's structure and ground state.", "r²SCAN puts Cu's and Ag's filled d levels too high, so such a compound's gap is typically 0.6 to 1.1 eV too narrow, and can close."], "values": {"formation_energy_with_its_atom_put_in_its_element_eV": null, "element_as": null, "change_of_net_moment_muB": null}, "structure": {"cell": {"a": 8.022, "b": 7.059, "c": 6.648}, "sites": [["Cu", "2a", 0, 0.1621, 0], ["Hg", "4b", 0.2488, 0.3318, 0.4942], ["In", "2a", 0, 0.8377, 0.4979], ["S", "2a", 0, 0.1577, 0.6538], ["S", "2a", 0, 0.8601, 0.1239], ["S", "4b", 0.2359, 0.3202, 0.1069]], "relaxed_in": "r²SCAN", "starting_structure": "a calculated one from the Alexandria database"}, "ground_state": {"method": "r²SCAN", "program": "dft", "energy_above_hull_meV_per_atom": 15, "magnetic_order": "none"}, "notes_on_the_results": {"notes": ["Its energy isn't settled. It seems to shift the Fermi level of so small a supercell, which can make its energy far too high. In a supercell of 48 atoms that repeats every 9.7 Å, the calculation gave 3.78 eV for the vacancy, against tetragonal In (space group I4/mmm). The cell's net moment changed by 1.38 μB. A lone vacancy's energy in this crystal may be very different, so nothing here counts as a value. A learned potential (PET-OMat) gave DFT its first guess."]}, "run_times": {"this_property": ["The learned potential PET-OMat, relaxations of a supercell with a vacancy (47 atoms, 1 defect position): 35 s on 16 vCPUs (Intel Xeon).", "r²SCAN relaxation in a fixed cell, 5 runs (18 k-points): from 43 s (48 atoms, 5 steps) to 3.7 min (47 atoms, spin-polarised, 5 steps) on 16 vCPUs (Intel Xeon), summing to 7.8 min.", "r²SCAN single point, 6 runs (47 atoms, spin-polarised): from 63 s (18 k-points) to 8.1 min (140 k-points) on 16 vCPUs (Intel Xeon), summing to 15 min.", "r²SCAN single point, 2 runs (16 atoms): 43 s (54 k-points) and 3.4 min (420 k-points) on 4 vCPUs (Intel Xeon 6975P-C).", "Together these used 6.6 vCPU-hours.", "Its runs, timed or not, include those on the perfect crystal, but not any shared ones behind its element's energy."]}}